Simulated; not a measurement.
{"formula": "Ca2ZnSb2", "space_group": "Cmc2_1", "property": "dielectric response", "method": {"name": "r²SCAN perturbation theory for the field, and r²SCAN+rVV10 finite displacements for the vibrations, at 0 K", "program": "dft", "known_error": "In our tests against measurements, in r²SCAN, electronic permittivities of main-group and closed-shell compounds were typically 4% too high (65 crystals), and static ones under 20 were 4% off (85, mostly measured at room temperature)."}, "notes": ["In our tests on crystals that have gaps under 1.5 eV and no Pb or Bi, the electronic permittivity was up to 40% off.", "The indices and the reflectance, at normal incidence, hold well below the gap and above the vibrations, and the polarisability is by Clausius and Mossotti's relation. A single permittivity is a mean over directions, and the single index and the reflectance follow from the mean electronic permittivity. The principal indices are listed lowest first, and the birefringence is their spread.", "Tensors have x along a and y in the plane of a and b, and a Born tensor is that of the atom at its site's listed position, with a row for each direction of the field. An element's sites are numbered in the structure's order.", "The listed frequencies are harmonic, at Γ and transverse, with each degenerate set given once. Stability away from Γ wasn't calculated.", "The static permittivity is for a cell that keeps its shape, so it leaves out any part from a piezoelectric strain.", "The values leave out spin–orbit coupling.", "The remaining notes are on the crystal's structure and ground state.", "With spin–orbit coupling a gap in r²SCAN+rVV10 is usually too narrow, so it needn't be nearer the real one than the gap without."], "caution": "Some of these results are doubtful; see the notes after them.", "structure": {"cell": {"a": 4.513, "b": 16.926, "c": 7.263}, "sites": [["Ca", "4a", 0, 0.02, 0], ["Ca", "4a", 0, 0.2028, 0.3053], ["Zn", "4a", 0, 0.4088, 0.159], ["Sb", "4a", 0, 0.1689, 0.7519], ["Sb", "4a", 0, 0.4319, 0.7804]], "relaxed_in": "r²SCAN+rVV10", "starting_structure": "a calculated one from the Open Quantum Materials Database"}, "values": {"static_permittivity": 18.5, "electronic_permittivity": 11.1, "ionic_permittivity": 7.37, "refractive_index": 3.33, "principal_refractive_indices": [3.294, 3.324, 3.372], "birefringence": 0.078, "reflectance_below_the_gap": 0.29, "electronic_polarisability_Å3_per_formula_unit": 25.5, "static_permittivity_tensor": [[16.8, 0, 0], [0, 18.0, 0], [0, 0, 20.6]], "electronic_permittivity_tensor": [[11.4, 0, 0], [0, 11.0, 0], [0, 0, 10.9]], "born_charges_e": [{"site": "Ca1", "mean": 1.95, "tensor": [[2.31, 0, 0], [0, 1.4, -0.29], [0, -0.03, 2.13]]}, {"site": "Ca2", "mean": 2.6, "tensor": [[2.43, 0, 0], [0, 3.37, -0.32], [0, -0.5, 2.01]]}, {"site": "Zn", "mean": 1.65, "tensor": [[1.96, 0, 0], [0, 1.38, -0.15], [0, 0.17, 1.62]]}, {"site": "Sb1", "mean": -3.14, "tensor": [[-3.39, 0, 0], [0, -3.34, -0.16], [0, 0.07, -2.68]]}, {"site": "Sb2", "mean": -3.07, "tensor": [[-3.31, 0, 0], [0, -2.8, 0.35], [0, 0.24, -3.08]]}], "infrared_active_frequencies_cm-1": [64, 68, 74, 82, 88, 95, 109, 109, 125, 126, 138, 138, 140, 160, 170, 179, 179, 187, 191, 203, 206, 245], "permittivity_that_each_adds": [0.14, 0.1, 0.02, 1.53, 0.01, 0.0, 0.14, 0.02, 0.22, 0.07, 0.04, 0.0, 0.76, 0.4, 1.59, 0.05, 1.37, 0.32, 0.1, 0.05, 0.42, 0.01], "other_optical_frequencies_cm-1": [70, 108, 152, 171, 188], "highest_polar_longitudinal_frequency_cm-1": 246}, "ground_state": {"method": "r²SCAN+rVV10", "program": "dft", "energy_above_hull_meV_per_atom": 0, "magnetic_order": "none"}, "notes_on_the_results": {"notes": ["The least direct gap is only 0.76 eV in r²SCAN+rVV10, whose gaps are usually too narrow, so the electronic permittivity and the figures that grow with it may be too large. In our tests r²SCAN's ε∞ was 7% above measurement in GaAs, but 29% in Cu₂O, whose band edge has d states.", "Of the 7.37 that the ions add to the mean permittivity, 1.59 comes from the vibration at 170 cm⁻¹ (kinetic energy 76% Ca and 22% Sb), 1.53 from that at 82 cm⁻¹ (81% Ca and 17% Sb) and 1.37 from that at 179 cm⁻¹ (36% Sb, 34% Zn and 30% Ca). The lowest vibration that adds 0.1 or more is at 64 cm⁻¹ (51% Sb and 42% Zn), and adds 0.14. The polar vibrations' mean frequency, weighted by what each adds and taken over inverse squares, is 122 cm⁻¹.", "The lowest optical vibration's kinetic energy is 51% Sb and 42% Zn, and the highest one's 95% Ca.", "The remaining notes are on the crystal's structure and ground state.", "In r²SCAN+rVV10, a gap as narrow as this crystal's is often half the real one, or less."]}, "run_times": {"this_property": ["r²SCAN+rVV10 finite-difference Γ-point phonons with their ground state (10 atoms, 160 k-points): 86 s on 16 vCPUs (AMD EPYC).", "r²SCAN DFPT permittivity and Born charges with their ground state (10 atoms, 160 k-points, 630-point k-mesh for the density and further k-points of its own for the field's response): 2.9 min on 16 vCPUs (AMD EPYC).", "Together these used 69 vCPU-minutes."]}}